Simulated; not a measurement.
{"formula": "B4C", "space_group": "Cm", "property": "the electronic and static permittivities, Born charges and optical vibrations at Γ", "method": {"name": "the dielectric response, starting from the crystal as relaxed in r²SCAN+rVV10", "program": "our DFT code", "run_in": "r²SCAN+rVV10", "as_run": ["Our DFT code calculated the response to a field by perturbation theory in r²SCAN, and the vibrations at Γ from displacements in r²SCAN+rVV10, for the relaxed crystal."], "by_quantity": ["birefringence: r²SCAN, of the electrons alone, at long wavelengths; in size", "electronic permittivity: r²SCAN", "refractive index: r²SCAN, of the electrons alone, at long wavelengths"], "in_general": "Perturbation theory gives the electronic permittivity and, except in most magnets, the Born charges. Where it can't take the ground state's functional, another stands in. Harmonic vibrations give the ions' part. Against measurements, r²SCAN's electronic permittivity was typically 5% off (HSE06's 2%), at worst 31% high or 66% low, and the top frequency 3%. Across 120 crystals, r²SCAN's static permittivity was typically 4% off below 20, and 21% above. Our DFT code gives the electrons' response and force constants. A repeat uses VASP. Our own scripts take slopes where runs give only forces or Berry phases, impose symmetry and sum rules, find the modes, and apply Gonze and Lee's formulas.", "caveats": ["Real boron carbide has mostly B₁₁C icosahedra and C–B–C chains, and is rhombohedral because the C takes different places in different icosahedra. In this ordered monoclinic model it always takes the same."]}, "notes": ["Our DFT code calculated the response to a field by perturbation theory in r²SCAN, and the vibrations at Γ from displacements in r²SCAN+rVV10, for the relaxed crystal."], "structure": {"cell": {"a": 8.746, "b": 5.59, "c": 5.04, "beta": 118.78}, "sites": [["B", "2a", 0, 0, 0], ["B", "2a", 0.1852, 0, 0.6571], ["B", "2a", 0.3833, 0, 0.6314], ["B", "2a", 0.6939, 0, 0.8084], ["B", "4b", 0.0248, 0.1625, 0.3242], ["B", "4b", 0.1327, 0.2569, 0.1186], ["B", "4b", 0.2509, 0.2544, 0.5143], ["B", "4b", 0.3566, 0.161, 0.304], ["C", "2a", 0.1965, 0, 0.9944], ["C", "2a", 0.5727, 0, 0.9233], ["C", "2a", 0.8179, 0, 0.701]], "relaxed_in": "r²SCAN+rVV10", "starting_structure": "a calculated one from the Materials Project"}, "values": {"electronic_permittivity": "6.78 (in r²SCAN)", "static_permittivity": 7.8, "refractive_index": "2.604 (in r²SCAN)", "birefringence": "0.039 (in r²SCAN)", "lowest_optical_vibration_at_Γ_in_cm⁻¹": 388, "highest_vibration_at_Γ_without_the_longitudinal_shift_in_cm⁻¹": 1620, "highest_vibration_at_Γ_with_the_longitudinal_shift_in_cm⁻¹": 1650}, "notes_on_the_results": {"notes": ["Electronic permittivity ε∞, with the ions held: 6.83 along b, and from 6.66 to 6.86 in the plane of a and c, with a mean of 6.78. Well below the gap and above the vibrations, the mean gives a refractive index of 2.604, and the birefringence is 0.039.", "Born charges in e, as means over directions, with their range over an element's sites: B −0.20 to +2.40, C −1.88 to −0.71.", "Static permittivity, with the ions free and the cell held: 8.23 along b, and from 7.26 to 8.03 in the plane of a and c, with a mean of 7.84. Of the 1.06 that the ions add to the mean, 0.26 comes from the vibration at 423 cm⁻¹ (kinetic energy 98% B), 0.25 from that at 388 cm⁻¹ (92% B) and 0.09 from that at 1114 cm⁻¹ (70% B and 30% C). The polar vibrations' mean frequency, weighted by what each adds and taken over inverse squares, is 528 cm⁻¹.", "Optical vibrations at Γ, without the longitudinal shift, run from 388 to 1620 cm⁻¹, and number 42. The lowest one's kinetic energy is 92% B, and the highest one's 64% B and 36% C. With the field that a long polar wave brings, the highest frequency in any direction is 1650 cm⁻¹."]}, "run_times": {"this_calculation": ["Our DFT code, r²SCAN+rVV10 finite-difference Γ-point phonons with their ground state (15 atoms, 80 k-points): 8.3 min on 16 vCPUs (Intel Xeon).", "Our DFT code, r²SCAN DFPT permittivity and Born charges with their ground state (15 atoms, 80 k-points, 96-point k-mesh for the field's response in a reduced basis): 86 s on 16 vCPUs (AMD EPYC).", "Together these used 2.6 vCPU-hours."]}}